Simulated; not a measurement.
{"formula": "Rb2PbSn2S4", "space_group": "C2/m", "property": "electric field gradients and quadrupole couplings", "method": {"name": "r²SCAN+rVV10", "program": "dft", "known_error": "In our tests on 74 crystals, 83 quadrupole couplings of various elements lay typically 10% from the measured ones, and within 25% four times in five, though small ones can be far off."}, "notes": ["The gradients are for atoms at rest. Vzz is the tensor's principal value of largest size. A coupling is the size of eQVzz/h, for the isotope's tabulated quadrupole moment Q (Stone, IAEA, INDC(NDS)-0833, 2021). A site's number counts its element's sites in the structure's order.", "Spin–orbit coupling is left out, which can move the gradients at and beside Pb and Sn. In our tests it moved some heavy elements' by next to nothing, and Bi's in Bi₂Se₃ by over half.", "We haven't compared a gradient at Pb with measurement, so the known error doesn't cover it."], "caution": "The crystal's structure or ground state is in some doubt; see the notes after the results.", "values": {"sites": {"Rb": {"Vzz_1e21_V_per_m2": -3.72, "asymmetry": 0.73, "Vzz_axis": "at 15° to its shortest bond (to S)", "isotope": "87Rb", "quadrupole_coupling_size_MHz": 12.0, "highest_NQR_line_MHz": 6.52}, "Pb": {"Vzz_1e21_V_per_m2": -6.28, "asymmetry": 0.72}, "Sn": {"Vzz_1e21_V_per_m2": -13.5, "asymmetry": 0.02}, "S1": {"Vzz_1e21_V_per_m2": 5.82, "asymmetry": 0.62, "isotope": "33S", "quadrupole_coupling_size_MHz": 9.77, "highest_NQR_line_MHz": 5.18}, "S2": {"Vzz_1e21_V_per_m2": 7.66, "asymmetry": 0.47, "isotope": "33S", "quadrupole_coupling_size_MHz": 12.9, "highest_NQR_line_MHz": 6.66}}}, "structure": {"cell": {"a": 17.424, "b": 4.057, "c": 8.5, "beta": 118.74}, "sites": [["Rb", "4i", 0.1126, 0, 0.5299], ["Pb", "2a", 0, 0, 0], ["Sn", "4i", 0.3027, 0, 0.943], ["S", "4i", 0.1891, 0, 0.2497], ["S", "4i", 0.4543, 0, 0.205]], "relaxed_in": "r²SCAN+rVV10", "starting_structure": "a calculated one from the Alexandria database"}, "ground_state": {"method": "r²SCAN+rVV10", "program": "dft", "energy_above_hull_meV_per_atom": 44, "magnetic_order": "none"}, "notes_on_the_results": {"notes": ["The remaining notes are on the crystal's structure and ground state.", "Spin–orbit coupling narrows the gap in r²SCAN+rVV10 little, if at all. In our tests on such compounds of Pb, Bi or Po, that gap was typically 20 to 30% narrower than HSE06's, which may itself be too wide."]}, "run_times": {"this_property": ["r²SCAN+rVV10 single point with electric field gradients (9 atoms, 135 k-points): 34 s on 4 vCPUs (Intel Xeon)."]}}